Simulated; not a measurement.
{"formula": "Na8Sb2Po", "space_group": "Immm", "property": "spin–orbit splittings at the band edges", "method": {"name": "r²SCAN with spin–orbit coupling", "program": "dft", "known_error": "In our tests on 11 semiconductors with no atom heavier than tellurium, r²SCAN's split-off energies were typically 5% under the measured ones (in Carrier and Wei, arXiv:cond-mat/0403409), while its gaps are usually too narrow, and its spin splittings have had only one test against measurement (Sakano et al., arXiv:1205.3005)."}, "notes": ["The bands, and so the gap, were made self-consistent with spin–orbit coupling, with no atom moved.", "The crystal has an inversion, which with time reversal keeps every level twofold, so no band's spins are split.", "The remaining notes are on the crystal's structure and ground state.", "Nearly all the compounds of Po from which the hull is built are copies of like elements' compounds, so a missing competing phase is likelier than usual.", "Without spin–orbit coupling, a narrow gap in r²SCAN+rVV10 of a compound of Sb, Te, Hg or Tl can be too wide as well as too narrow."], "values": {"r²SCAN_gap_without_the_coupling_eV": 0.76, "r²SCAN_gap_with_the_coupling_eV": 0.69, "valence_top_at": "Γ", "conduction_bottom_at": "Γ", "valence_spin_splitting_meV": 0, "valence_spin_splitting_coefficient_α_eV_Å": 0, "conduction_spin_splitting_meV": 0, "conduction_spin_splitting_coefficient_α_eV_Å": 0}, "structure": {"cell": {"a": 5.227, "b": 7.487, "c": 15.721}, "sites": [["Na", "4g", 0, 0.2891, 0], ["Na", "4i", 0, 0, 0.177], ["Na", "8l", 0, 0.2299, 0.3422], ["Sb", "4j", 0.5, 0, 0.3211], ["Po", "2b", 0, 0.5, 0.5]], "relaxed_in": "r²SCAN+rVV10", "starting_structure": "a guess, made by putting other elements into another crystal's structure, with its cell estimated from like compounds, by learned potentials and a fit to DFT's volumes"}, "ground_state": {"method": "r²SCAN+rVV10", "program": "dft", "energy_above_hull_meV_per_atom": 9, "magnetic_order": "none"}, "notes_on_the_results": {"notes": ["Without the coupling, neither edge is a threefold level that lies clear of the other bands, so no split-off energy is given."]}, "run_times": {"this_property": ["r²SCAN single point, 2 runs (11 atoms): 10 s (36 k-points) and 20 s (135 k-points) on 4 vCPUs (Intel Xeon).", "r²SCAN single point with band energies (11 atoms, 72 k-points, bands at 78 k-points): 20 s on 16 vCPUs (Intel Xeon).", "r²SCAN single point with band energies (11 atoms, 72 k-points, bands at 8 k-points): 19 s on 4 vCPUs (Intel Xeon).", "r²SCAN+SOC single point with band energies (11 atoms, 48 k-points, with a search for the band edges over many further k-points): 2.6 min on 16 vCPUs (Intel Xeon).", "Together these used 50 vCPU-minutes."]}}